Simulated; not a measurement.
{"formula": "MoPd4Pt5", "space_group": "P4/mmm", "property": "orbital make-up of the electronic states", "method": {"name": "r²SCAN, with Löwdin's projections of the states", "program": "our DFT code", "known_error": "In our tests on 61 crystals, our DFT code and VASP agreed within 0.05 eV on a centre and 1 point on a share nine times in ten, but another choice of orbitals often changes a share by 10 to 60% of itself, and typically moves a centre by 0.1 eV, or by 0.3 for an early metal's d and 0.7 for a metal's p."}, "notes": ["Our DFT code projects the states on free atoms' orbitals, made orthogonal by Löwdin's method, and our own script averages over energy, so counts and shares are approximate.", "A shell's centre is the mean energy of the middle 80% of its filled states, over all its element's atoms, and its marks are the means around their 10% and 90% points. Its count includes its share of the bonds, so a formally empty shell has one too.", "Energies are from the Fermi level, and states are counted down to −12 eV, or −17 for Mo 4d. A shell may have gaps between its marks, so its centre is a mean and needn't be a level. Weight in a distant band can pull a mark far out, and the centre too.", "Densities of states are of both spins, and are converged to about 5%, except beside narrow peaks and in dips. Those at the Fermi level are averaged over about 0.1 eV, so beside a steep edge they take in its tail.", "The rest of the states lies in shells that aren't named, such as most elements' outer s, or in no orbital, as between the atoms. Most metals' empty p shells aren't projected on, so their neighbours' counts and shares take in part of that weight.", "These states are calculated without spin–orbit coupling, which would split Pt 5d."], "structure": {"cell": {"a": 2.76, "c": 19.794}, "sites": [["Mo", "1a", 0, 0, 0], ["Pd", "2g", 0, 0, 0.2007], ["Pd", "2g", 0, 0, 0.4009], ["Pt", "1d", 0.5, 0.5, 0.5], ["Pt", "2h", 0.5, 0.5, 0.0964], ["Pt", "2h", 0.5, 0.5, 0.3014]], "relaxed_in": "r²SCAN", "starting_structure": "a calculated one from the Alexandria database"}, "values": {"filled_shells": {"Mo 4d": {"electrons_per_atom": 5.1, "centre_eV": -3.24, "lower_mark_eV": -6.2, "upper_mark_eV": -0.6}, "Pd 4d": {"electrons_per_atom": 9.2, "centre_eV": -2.73, "lower_mark_eV": -5.3, "upper_mark_eV": -0.6}, "Pt 5d": {"electrons_per_atom": 8.9, "centre_eV": -3.45, "lower_mark_eV": -5.8, "upper_mark_eV": -0.7}}, "states_at_the_fermi_level_per_eV_per_atom": 1.34, "mean_states_per_eV_per_atom_in_ranges_from_the_fermi_level": {"−1.5 to 0 eV": 1.34, "−0.3 to 0 eV": 1.54, "0 to 0.3 eV": 1.12, "0 to 1.5 eV": 0.59}, "shares_at_the_fermi_level_percent": {"Pt 5d": 47, "Pd 4d": 39, "Mo 4d": 8, "the rest": 6}, "states_at_the_fermi_level_per_eV_per_atom_of_its_element": {"Mo 4d": 1.07, "Pd 4d": 1.33, "Pt 5d": 1.25}}, "ground_state": {"method": "r²SCAN", "program": "our DFT code", "energy_above_hull_meV_per_atom": 25, "magnetic_order": "none"}, "notes_on_the_results": {"notes": ["Within 1.5 eV of the Fermi level the density of states, per eV and atom and averaged over about 0.1 eV, is highest (1.61) at −0.25 eV. Within 1.5 eV of the Fermi level it is lowest (0.37) at +1.15 eV."]}, "run_times": {"this_property": ["Our DFT code, r²SCAN single point with density of states (10 atoms, 507 k-points, 2,304-point k-mesh for the density of states): 34 s on 16 vCPUs (AMD EPYC)."]}}